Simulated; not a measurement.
{"formula": "FeIrO4", "space_group": "P2/c", "property": "Mössbauer parameters", "of": {"nucleus": "193Ir"}, "method": {"name": "r²SCAN", "program": "dft", "known_error": "These runs use the DFT code's usual PAW data, as the ground state did."}, "notes": ["The hyperfine field rests on the calculated magnetic order, leaves out its orbital and dipolar parts, which can be as large, and isn't given as a value. It has hardly been tested at this nucleus, and may be several times off.", "Spin–orbit coupling is left out, which can move the gradients at and beside Ir. In our tests it moved some heavy elements' by next to nothing, and Bi's in Bi₂Se₃ by over half.", "The gradients are those of the magnetic state, whose order, uneven filling of the orbitals or slight distortion can give a site a gradient or an asymmetry that the structure's symmetry forbids.", "The gradient at Ir depends on how its open d shell is filled, which spin–orbit coupling, left out here, can change. In our tests on four salts of Fe with nearly degenerate d orbitals, the splittings were mostly 1.6 to 3 times too large.", "Where the asymmetry is near 1, the signs and Vzz's axis say little.", "The remaining notes are on the crystal's structure and ground state.", "The magnetic orders were compared without spin–orbit coupling, which is strong on Ir, and can change which is lowest.", "r²SCAN+U can choose the wrong magnetic order, or give one to a crystal that really has none."], "caution": "The crystal's structure or ground state is in some doubt; see the notes after the results.", "values": {"sites": {"Ir": {"isomer_shift_mm_per_s": -0.27, "quadrupole_splitting_mm_per_s": 1.6, "Vzz_1e21_V_per_m2": 9.06, "asymmetry": 0.97, "contact_hyperfine_field_T": null}}}, "structure": {"cell": {"a": 4.417, "b": 5.582, "c": 5.087, "beta": 91.49}, "sites": [["Fe", "2e", 0, 0.1484, 0.25], ["Ir", "2f", 0.5, 0.6513, 0.25], ["O", "4g", 0.2361, 0.1185, 0.5851], ["O", "4g", 0.2702, 0.388, 0.0751]], "relaxed_in": "r²SCAN+U (U = 2.5 eV on Fe)", "starting_structure": "a calculated one from the Open Quantum Materials Database"}, "ground_state": {"method": "r²SCAN+U", "program": "dft", "energy_above_hull_meV_per_atom": 56, "magnetic_order": "ferrimagnetic"}, "notes_on_the_results": {"notes": ["The parameters are for atoms at rest. Velocities are for the γ ray of 73 keV. They are calculated without the U, on the structure and in the magnetic order that r²SCAN+U gave. The splitting has the sign of eQVzz, for the ground level's tabulated quadrupole moment Q of +751 mb (Stone, IAEA, INDC(NDS)-0833, 2021).", "At Ir the asymmetry is so near 1 that the quadrupole splitting and Vzz have no sign.", "At Ir the calculation gives a contact hyperfine field of +49.4 T, counted as positive along the crystal's net spin moment.", "By Löwdin's projections in the DFT code, Ir's d orbitals hold 6.80 electrons, and dxy + dx²−y² − (dxz + dyz)/2 − dz² is +0.06, with z along the axis of Vzz. These counts move charge from anions to cations, so they compare only between sites with like neighbours, and to about 0.03 electron. A positive imbalance makes Vzz more positive, but uneven p orbitals, which aren't counted, often outweigh it.", "The isomer shift is against Ir metal, from the density at the nucleus by a straight line that is fitted to the measured shifts of 7 sites. So few sites make the known error itself unsure, and five of them are complex ions, which we calculated in salts of our own choice.", "The remaining notes are on the crystal's structure and ground state.", "Another structure of this formula, one from Alexandria in space group I4_1md, lies 48 meV per atom below the crystal.", "The electrons with a U may settle in several states, and this is the lowest that a search found in this cell.", "The crystal comes out as a metal with its U, which suits insulators: a U favours moments, and an order of charges or orbitals that would open a gap can be missed."]}, "run_times": {"this_property": ["r²SCAN single point with electric field gradients (12 atoms, 1,440 k-points, spin-polarised): 1.9 min on 16 vCPUs (Intel Xeon).", "r²SCAN single point with electric field gradients on a coarser k-mesh as a check (12 atoms, 672 k-points, spin-polarised): 4.8 min on 4 vCPUs (Intel Xeon).", "r²SCAN single point (12 atoms, 72 k-points, spin-polarised): 31 s on 4 vCPUs (AMD EPYC).", "r²SCAN single point, 2 runs (12 atoms, 672 k-points, spin-polarised): 46 to 76 s each on 16 vCPUs.", "Together these used 84 vCPU-minutes."]}}